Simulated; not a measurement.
{"title": "Later ligand exchange, on hydroxylated α-Al₂O₃(0001), with 15.3 bridging OH per nm²: first WF₆ binds at O–H and loses F as HF; and in this step the grafted group loses F as HF to another O–H", "sort": "later ligand exchange", "process": "Steps of this sort occur in a precursor's half-cycle of atomic layer deposition. These molecules and this surface are one of many combinations that were calculated for comparison, and need not be a working process.", "equation": "O–H* + O–WF₅* → (O)₂WF₄* + HF", "notation": "A star marks what is bound to the surface. The atoms before a grafted atom count the surface's hydrogens that its ligands have taken, and it may be bonded to more.", "surface": "hydroxylated α-Al₂O₃(0001), with 15.3 bridging OH per nm², carrying the product of O–H* + WF₆ → O–WF₅* + HF. Its W atom is bonded to one O of the face's own", "molecules": ["WF₆, tungsten hexafluoride", "HF, hydrogen fluoride"], "series": [{"series": "on several surfaces: first WF₆ binds at X–H and loses F as HF; and in this step the grafted group loses F as HF to another X–H", "what_changes": "the surface", "here": "hydroxylated α-Al₂O₃(0001), with 15.3 bridging OH per nm²"}, {"series": "on hydroxylated α-Al₂O₃(0001), with 15.3 bridging OH per nm²: first MF₆ binds at O–H and loses F as HF; and in this step the grafted group loses F as HF to another O–H", "what_changes": "the central atom M", "here": "W"}, {"series": "on hydroxylated α-Al₂O₃(0001), with 15.3 bridging OH per nm²: WF₆ loses one F after another, the first as it arrives from the gas", "what_changes": "the number of ligands already lost", "here": 1}], "method": {"slab": "The slab was cut from the bulk crystal, with 4 Al–O₃–Al layers, of which the lowest is held. Each outer Al was replaced by three H. Its back is bare and relaxed. The cell has r²SCAN+rVV10's own lattice constants. For this record DFT relaxed all but the 35 held atoms of the slab's 159 (Al₄₉WH₂₀O₈₄F₅), in a periodic cell of 12.58 by 12.58 Å at 120° (1.37 nm²) that is 22.5 Å high.", "dft": "Plane-wave PAW DFT in our DFT code, with a cutoff of 570 eV (around which the plane waves fade out), the Γ point alone, Gaussian smearing of 0.01 eV and a dipole correction. Each gas is one molecule in a box, at the same cutoff. Structures were converged on r²SCAN+rVV10's own forces, to 0.03 eV/Å unless a doubt says otherwise, by our optimiser, in which a learned potential only chooses the next point. Each energy is then a single point with a search for lower electronic states, magnetic ones included. The values in HSE06-D3(BJ), rev-vdW-DF2, RPBE and ωB97M-V are such single points on r²SCAN+rVV10's structures, and not those methods' own minima or saddles. RPBE has no dispersion term, so can put a state that dispersion binds, as it does a large adsorbed molecule, far too high.", "search": "Paths were searched with the potential PET-MAD (PET-MAD-S 1.6, learned from r²SCAN without spin), with D3(BJ) added. From 27 choices of reacting atoms it relaxed 209 poses with the bonds half made, tried to climb from 32 of them to saddles, and drove the bonds from 20 other starts, and found 21 paths, repeats included. The choices were of these sorts: at an OH bonded to two Al, with that group's own hydrogen; at an OH bonded to two Al, with the proton of a neighbour, an OH bonded to two Al. A second learned potential made 151 further searches for saddles. 6 of the lowest paths were then tried in DFT. The record gives one that runs downhill from the gas if there is one, and otherwise the lowest, preferring those without side reactions. Each saddle has a negative curvature in DFT, and was followed down on both sides. A lower path, or another reaction altogether, may exist.", "zero_point_terms": "They are harmonic, from the vibrations of 11 atoms at and around the reacting bonds, with all the others held. Each is for r²SCAN+rVV10's own states, and needn't suit a method whose value is between others.", "warnings": "The optimiser's points go through the program's interface for dynamics, which can warn of a trajectory's energy whenever the search jumps to an unrelated structure. A real change of electronic state at a given structure shows against its single point, and is then listed as a doubt."}, "known_errors": ["This sort of step missed our check against measurements. Against 4 measured apparent activation energies, of silanes with silica's OH and of water with Al–CH₃, with zero-point terms added, r²SCAN+rVV10 was off by 0.27 eV on average (31% of their mean size), and too low in 2. On the same structures the error was 0.26 eV (30%) in HSE06-D3(BJ), 0.28 eV (33%) in rev-vdW-DF2, 0.48 eV (56%) in RPBE. Of 5 differences over 0.3 eV between those cases, r²SCAN+rVV10 had the right sign in 3, and was off by 0.45 eV (55%) on average. One reference was measured in supercritical CO₂, and one is our slope through two measured rates. No barrier of a metal precursor, or on a nitride, was checked. As a rough test of energies, one molecule's ligand exchanges in r²SCAN+rVV10 released this share of a whole cycle's measured heat, which includes the film's condensation: 72% for Al₂O₃.", "In 97 random steps of this kind, searched with one potential, a second search with twice the tries found a path more than 0.1 eV lower, or one with no barrier, in 16, where barriers averaged 0.9 eV. Three slower ones hadn't ended, and neither search can find a mechanism that wasn't among its routes.", "On our structures, mostly of non-metals, VASP's single points repeated 133 of r²SCAN+rVV10's barriers to 0.008 eV on average (1% of their mean size), and 159 reaction energies to 0.012 eV (1%). A finer k-mesh moved such values by under 0.01 eV on average (under 1%), and by 0.17 eV at most.", "Energies are electronic ones, extrapolated to no smearing, with no zero-point, thermal or entropy terms and no spin–orbit coupling. They hold for this slab and coverage, and the slab's size wasn't varied for this case."], "reacting_bonds": {"site_and_mechanism": "at an OH bonded to two Al, with that group's own hydrogen", "bonds_to_form": ["H140–F157", "W154–O121"], "bonds_to_break": ["O121–H140"], "bonds_free_to_break_or_stay": ["W154–F157"]}, "outcome": "Two saddles were found on the path.", "values": [{"quantity": "barrier", "definition": "The energy of saddle 2 less that of the surface before the step. It's the path's largest rise from a minimum to a later saddle.", "eV": {"r²SCAN+rVV10": 1.21, "HSE06-D3(BJ)": 1.39, "rev-vdW-DF2": 1.3, "RPBE": 1.82, "ωB97M-V": 1.35}, "agreement": "The slab's 4 methods with dispersion span 0.18 eV, or 15% of r²SCAN+rVV10's value.", "zero_point_term_to_add_eV": {"r²SCAN+rVV10": -0.09}}, {"quantity": "reverse barrier", "definition": "The energy of saddle 2 less that of the path's end. It's the largest such rise on the way back from the path's end.", "eV": {"r²SCAN+rVV10": 1.57, "HSE06-D3(BJ)": 1.76, "rev-vdW-DF2": 1.63, "RPBE": 1.8, "ωB97M-V": 1.67}, "agreement": "The slab's 4 methods with dispersion span 0.19 eV, or 12% of r²SCAN+rVV10's value.", "zero_point_term_to_add_eV": {"r²SCAN+rVV10": -0.08}}, {"quantity": "reaction energy", "definition": "The energy of the products apart less that of the surface before the step. It's negative where the step releases energy. The surface after was relaxed from this path's end, and may not be in its lowest form.", "eV": {"r²SCAN+rVV10": 0.42, "HSE06-D3(BJ)": 0.35, "rev-vdW-DF2": 0.39, "RPBE": 0.41, "ωB97M-V": 0.36}, "agreement": "The slab's 4 methods with dispersion agree on the sign, and span 0.07 eV, or 17% of r²SCAN+rVV10's value. RPBE, without dispersion, has the same sign as r²SCAN+rVV10.", "zero_point_term_to_add_eV": {"r²SCAN+rVV10": -0.1}}, {"quantity": "reaction energy before anything leaves", "definition": "The energy of the path's end less that of the surface before the step.", "eV": {"r²SCAN+rVV10": -0.36, "HSE06-D3(BJ)": -0.37, "rev-vdW-DF2": -0.33, "RPBE": 0.02, "ωB97M-V": -0.32}, "agreement": "The slab's 4 methods with dispersion agree on the sign, and span 0.05 eV, or 14% of r²SCAN+rVV10's value.", "zero_point_term_to_add_eV": {"r²SCAN+rVV10": -0.01}}, {"quantity": "desorption energy of what leaves", "definition": "The energy of the products apart less that of the path's end. It includes the surface's relaxation afterwards, and no barrier to it was searched for.", "eV": {"r²SCAN+rVV10": 0.78, "HSE06-D3(BJ)": 0.72, "rev-vdW-DF2": 0.72, "RPBE": 0.39, "ωB97M-V": 0.68}, "agreement": "The slab's 4 methods with dispersion agree on the sign, and span 0.10 eV, or 13% of r²SCAN+rVV10's value. RPBE, without dispersion, has the same sign as r²SCAN+rVV10.", "zero_point_term_to_add_eV": {"r²SCAN+rVV10": -0.08}}], "rate_constants": {"about": "log₁₀ of rates in s⁻¹ over one saddle at one site, by harmonic transition-state theory. Each takes its method's energies, and r²SCAN+rVV10's quantum vibrations of the atoms that the zero-point terms cover, with those under 50 cm⁻¹ raised to that. The spread is that of the methods with dispersion. It isn't the whole error, since tunnelling, other paths, anharmonic motion and the other atoms' entropy are left out. None is given where a barrier is too low for the theory, or from a molecule that the method binds by under 3kT. They haven't been checked against measurements, and aren't rates of growth or etching.", "tables": [{"of": "From the surface before the step over saddle 2.", "rates": [{"celsius": 100, "log10_per_second": {"r²SCAN+rVV10": -3.7, "HSE06-D3(BJ)": -6.1, "rev-vdW-DF2": -4.9, "RPBE": -11.9, "ωB97M-V": -5.6}, "spread_in_decades": 2.4}, {"celsius": 200, "log10_per_second": {"r²SCAN+rVV10": -0.5, "HSE06-D3(BJ)": -2.4, "rev-vdW-DF2": -1.5, "RPBE": -7.0, "ωB97M-V": -2.0}, "spread_in_decades": 1.9}, {"celsius": 300, "log10_per_second": {"r²SCAN+rVV10": 1.5, "HSE06-D3(BJ)": -0.1, "rev-vdW-DF2": 0.7, "RPBE": -3.8, "ωB97M-V": 0.3}, "spread_in_decades": 1.6}, {"celsius": 400, "log10_per_second": {"r²SCAN+rVV10": 3.0, "HSE06-D3(BJ)": 1.6, "rev-vdW-DF2": 2.3, "RPBE": -1.6, "ωB97M-V": 1.9}, "spread_in_decades": 1.4}]}, {"of": "Backwards from the path's end over saddle 2. The molecule can desorb instead, so this doesn't rank gases by how readily they react.", "rates": [{"celsius": 100, "log10_per_second": {"r²SCAN+rVV10": -8.1, "HSE06-D3(BJ)": -10.6, "rev-vdW-DF2": -9.0, "RPBE": -11.2, "ωB97M-V": -9.5}, "spread_in_decades": 2.5}, {"celsius": 200, "log10_per_second": {"r²SCAN+rVV10": -3.8, "HSE06-D3(BJ)": -5.8, "rev-vdW-DF2": -4.5, "RPBE": -6.2, "ωB97M-V": -4.9}, "spread_in_decades": 2.0}, {"celsius": 300, "log10_per_second": {"r²SCAN+rVV10": -1.0, "HSE06-D3(BJ)": -2.7, "rev-vdW-DF2": -1.6, "RPBE": -3.0, "ωB97M-V": -1.9}, "spread_in_decades": 1.7}, {"celsius": 400, "log10_per_second": {"r²SCAN+rVV10": 0.9, "HSE06-D3(BJ)": -0.5, "rev-vdW-DF2": 0.5, "RPBE": -0.8, "ωB97M-V": 0.2}, "spread_in_decades": 1.4}]}]}, "notes": ["A separate search over sites and conformers found no product of this equation alone that lies more than 0.05 eV below this path's."], "states": {"about": "All of these are r²SCAN+rVV10's, unless a key names another method. An atom's number is its place in the cell, and a bonded neighbour is any atom within about 1.3 times the sum of the covalent radii, which at a saddle can be a mere contact. Energies count from the surface before the step, with any arriving gas far away. An imaginary wavenumber is from DFT's curvature along a direction that the optimiser's model gave, so its size is a lower limit. Stiff vibrations are the harmonic ones above 1300 cm⁻¹, of the atoms around the reacting bonds alone. A slab's gap and edges are those of the whole thin slab at its k-points, surface states and underside included, so they aren't the material's own. Where a molecule has no bound empty level, its LUMO is a state of its box. The dipole is the whole cell's, and is positive where its positive end is on top.", "in_order": [{"state": "the surface before the step", "is": "a minimum", "energy_eV": 0.0, "lengths_Å": {"H140–F157": 3.18, "W154–O121": 3.63, "O121–H140": 0.96, "W154–F157": 1.86}, "stiff_vibrations_per_cm": [3805], "bonded_neighbours_Å": {"O121": "H140 0.96, Al107 1.80, Al100 1.86", "H140": "O121 0.96", "W154": "O114 1.78, F157 1.86, F159 1.87, F156 1.87, F158 1.88, F155 1.89", "F157": "W154 1.86"}, "bader_charges_e": {"O121": -1.5, "H140": 0.64, "W154": 3.39, "F157": -0.63}, "gap_eV": {"r²SCAN+rVV10": 2.57, "HSE06-D3(BJ)": 3.7}, "band_edges_from_the_vacuum_eV": {"r²SCAN+rVV10": {"highest_filled": -6.96, "lowest_empty": -4.38}, "HSE06-D3(BJ)": {"highest_filled": -7.75, "lowest_empty": -4.05}}, "dipole_e_Å": -0.22}, {"state": "the path's start", "is": "a minimum", "energy_eV": 0.0, "lengths_Å": {"H140–F157": 3.12, "W154–O121": 3.62, "O121–H140": 0.96, "W154–F157": 1.86}}, {"state": "saddle 1", "is": "a saddle", "energy_eV": 0.36, "lengths_Å": {"H140–F157": 3.02, "W154–O121": 2.66, "O121–H140": 0.97, "W154–F157": 1.85}, "angles_deg": {"O121–H140–F157": 58, "W154–F157–H140": 72, "H140–O121–W154": 102, "F157–W154–O121": 69}, "imaginary_wavenumber_per_cm": 57, "stiff_vibrations_per_cm": [3708], "bonded_neighbours_Å": {"O121": "H140 0.97, Al107 1.85, Al100 1.92", "H140": "O121 0.97", "W154": "O114 1.83, F157 1.85, F156 1.86, F155 1.88, F158 1.89, F159 1.90", "F157": "W154 1.85"}, "bader_charges_e": {"O121": -1.45, "H140": 0.61, "W154": 3.41, "F157": -0.62}, "gap_eV": {"r²SCAN+rVV10": 2.73, "HSE06-D3(BJ)": 3.84}, "dipole_e_Å": -0.28, "other_bonds_since_the_reactants": "Al100–O114 formed"}, {"state": "intermediate 1", "is": "a minimum", "energy_eV": 0.28, "lengths_Å": {"H140–F157": 2.87, "W154–O121": 2.26, "O121–H140": 0.97, "W154–F157": 1.87}, "other_bonds_since_the_reactants": "Al100–O114 formed"}, {"state": "saddle 2", "is": "a saddle", "energy_eV": 1.21, "lengths_Å": {"H140–F157": 1.16, "W154–O121": 2.04, "O121–H140": 1.18, "W154–F157": 2.25}, "angles_deg": {"O121–H140–F157": 143, "W154–F157–H140": 72, "H140–O121–W154": 81, "F157–W154–O121": 62}, "imaginary_wavenumber_per_cm": 420, "stiff_vibrations_per_cm": [1750], "bonded_neighbours_Å": {"O121": "H140 1.18, Al107 1.92, Al100 2.08, W154 2.04", "H140": "F157 1.16, O121 1.18", "W154": "F159 1.87, F158 1.87, F155 1.88, F156 1.89, F157 2.25, O114 1.93, O121 2.04, O128 2.34", "F157": "H140 1.16, W154 2.25"}, "bader_charges_e": {"O121": -1.4, "H140": 0.67, "W154": 3.36, "F157": -0.71}, "gap_eV": {"r²SCAN+rVV10": 2.81, "HSE06-D3(BJ)": 3.93}, "dipole_e_Å": -0.3, "other_bonds_since_the_reactants": "Al100–O114 and O128–W154 formed"}, {"state": "the path's end", "is": "a minimum", "energy_eV": -0.36, "lengths_Å": {"H140–F157": 0.99, "W154–O121": 1.9, "O121–H140": 3.54, "W154–F157": 4.8}, "stiff_vibrations_per_cm": [2691], "bonded_neighbours_Å": {"O121": "Al107 1.86, Al100 1.95, W154 1.90", "H140": "F157 0.99", "W154": "F159 1.88, F155 1.88, F156 1.89, F158 1.90, O114 1.89, O121 1.90, O128 2.27", "F157": "H140 0.99"}, "bader_charges_e": {"O121": -1.37, "H140": 0.72, "W154": 3.35, "F157": -0.78}, "gap_eV": {"r²SCAN+rVV10": 3.32, "HSE06-D3(BJ)": 4.43}, "dipole_e_Å": -0.36, "other_bonds_since_the_reactants": "Al100–O114 and O128–W154 formed"}, {"state": "the surface after the step", "is": "a minimum", "lengths_Å": {"W154–O121": 1.89}, "bonded_neighbours_Å": {"O121": "Al107 1.87, Al100 1.96, W154 1.89", "W154": "F159 1.88, F156 1.89, F155 1.89, F158 1.91, O114 1.89, O121 1.89, O128 2.26"}, "bader_charges_e": {"O121": -1.36, "W154": 3.35}, "gap_eV": {"r²SCAN+rVV10": 3.25, "HSE06-D3(BJ)": 4.36}, "band_edges_from_the_vacuum_eV": {"r²SCAN+rVV10": {"highest_filled": -6.76, "lowest_empty": -3.52}, "HSE06-D3(BJ)": {"highest_filled": -7.54, "lowest_empty": -3.19}}, "dipole_e_Å": -0.07, "other_bonds_since_the_reactants": "Al100–O114 and O128–W154 formed"}, {"state": "the leaving gas", "is": "a molecule of HF", "lengths_Å": {"H140–F157": 0.92}, "stiff_vibrations_per_cm": [4092], "bonded_neighbours_Å": {"H140": "F157 0.92", "F157": "H140 0.92"}, "bader_charges_e": {"H140": 0.72, "F157": -0.72}, "homo_lumo_gap_eV": {"r²SCAN+rVV10": 9.74, "HSE06-D3(BJ)": 10.74}}]}, "structures": {"about": "Positions in Å of the reacting groups and the atoms that hold them, with the vacuum along +z. The slab is periodic in its plane, so two bonded atoms may be printed a cell apart. The minima and saddles are r²SCAN+rVV10's.", "the path's start": "Al100 1.82 5.09 11.26; Al107 -0.91 4.72 11.73; O114 1.68 6.93 13.16; O121 0.67 4.37 12.54; O128 3.14 4.70 12.54; H140 0.98 4.39 13.44; W154 1.54 6.94 14.94; F155 1.62 6.93 16.83; F156 1.67 5.08 15.07; F157 -0.30 6.74 15.05; F158 3.40 7.21 15.11; F159 1.21 8.78 15.07", "saddle 1": "Al100 1.84 5.16 11.31; Al107 -0.90 4.71 11.73; O114 1.63 6.69 12.86; O121 0.68 4.42 12.65; O128 3.21 4.68 12.52; H140 1.07 3.59 12.95; W154 1.42 6.10 14.58; F155 1.50 6.27 16.45; F156 2.00 4.36 14.90; F157 -0.31 5.48 14.86; F158 3.21 6.63 14.84; F159 0.67 7.82 14.85", "saddle 2": "Al100 1.82 5.21 11.25; Al107 -0.91 4.72 11.71; O114 1.66 6.55 12.69; O121 0.66 4.36 12.75; O128 3.15 4.68 12.58; H140 0.16 3.85 13.69; W154 1.64 5.39 14.22; F155 1.60 5.50 16.09; F156 2.41 3.73 14.69; F157 -0.03 4.00 14.82; F158 3.26 6.24 14.62; F159 0.22 6.55 14.60", "the path's end": "Al100 1.80 5.20 11.20; Al107 -0.89 4.70 11.73; O114 1.59 6.58 12.62; O121 0.73 4.36 12.60; O128 3.13 4.68 12.61; H140 -0.92 1.55 13.98; W154 1.49 5.33 14.03; F155 -0.05 4.69 14.89; F156 2.20 3.77 14.83; F157 -1.48 1.64 14.80; F158 3.12 6.02 14.74; F159 0.86 6.83 14.97"}, "run_times": ["search for the lowest product with the learned potential PET-MAD and D3(BJ), 2 runs (159 to 161 atoms): 389 to 471 s each on 16 vCPUs (Intel Xeon).", "first guesses at the step's saddles with the learned potential PET-MAD and D3(BJ), 2 runs (159 to 161 atoms): 424 to 545 s each on 16 vCPUs (Intel Xeon).", "relaxations with a learned potential, and not DFT, 2 runs (157 to 159 atoms): 22 to 25 s each on one shared H100.", "checks of the proposed structures with the learned potential PET-MAD and D3(BJ), 3 runs (159 to 161 atoms): 37 to 205 s each on 8 vCPUs (AMD EPYC).", "r²SCAN+rVV10 relaxation in our DFT code, with the learned potential PET-MAD choosing the steps, 11 runs (154 to 159 atoms): 42 to 149 s each on 16 vCPUs (AMD EPYC, Intel Xeon).", "r²SCAN+rVV10 single point in our DFT code, with a search for lower electronic states, 16 runs (154 to 159 atoms): 61 to 304 s each on 16 vCPUs (AMD EPYC, Intel Xeon, Intel Xeon 6975P-C).", "r²SCAN+rVV10 relaxation of a molecule in our DFT code, with the learned potential PET-MAD choosing the steps, 2 runs (2 to 7 atoms): 11 to 19 s each on 8 vCPUs (AMD EPYC).", "r²SCAN+rVV10 single point of a molecule in our DFT code, with a search for lower electronic states, 2 runs (2 to 7 atoms): 24 to 31 s each on 8 vCPUs (AMD EPYC, AMD EPYC 9755).", "search for the step's paths with the learned potential PET-MAD and D3(BJ) (159 atoms): 7,489 s on 16 vCPUs (AMD EPYC).", "searches for saddles and their ends with a learned potential, and not DFT, 3 runs (159 atoms): 35 to 314 s each on one shared H100.", "turning groups about their bonds, with no energies: 2 s on 4 vCPUs (AMD EPYC).", "r²SCAN+rVV10 search for saddles and their ends in our DFT code, with the learned potential PET-MAD choosing the steps (159 atoms): 1,862 s on 16 vCPUs (AMD EPYC).", "rev-vdW-DF2 single point of a molecule in our DFT code, with a search for lower electronic states (2 atoms): 23 s on 8 vCPUs (Intel Xeon).", "RPBE single point of a molecule in our DFT code, with a search for lower electronic states (2 atoms): 8 s on 8 vCPUs (AMD EPYC).", "HSE06-D3(BJ) single point of a molecule in our DFT code, with a search for lower electronic states (2 atoms): 14 s on 8 vCPUs (AMD EPYC).", "ωB97M-V single point of a molecule in our DFT code, with a search for lower electronic states (2 atoms): 76 s on 8 vCPUs (Intel Xeon).", "rev-vdW-DF2 single point in our DFT code, with a search for lower electronic states (159 atoms): 58 s on 16 vCPUs (AMD EPYC).", "RPBE single point in our DFT code, with a search for lower electronic states (159 atoms): 42 s on 16 vCPUs (AMD EPYC).", "HSE06-D3(BJ) single point in our DFT code, with a search for lower electronic states (159 atoms): 15 s on one H100.", "ωB97M-V single point in our DFT code, with a search for lower electronic states (159 atoms): 25 s on one H100.", "rev-vdW-DF2 single points on 4 structures in our DFT code, with a search for lower electronic states (159 atoms): 312 s on 16 vCPUs (Intel Xeon).", "RPBE single points on 4 structures in our DFT code, with a search for lower electronic states (159 atoms): 128 s on 16 vCPUs (Intel Xeon).", "HSE06-D3(BJ) single points on 4 structures in our DFT code, with a search for lower electronic states (159 atoms): 65 s on one H100.", "ωB97M-V single points on 4 structures in our DFT code, with a search for lower electronic states (159 atoms): 94 s on one H100.", "r²SCAN+rVV10 force constants by finite differences in our DFT code, 5 runs (157 to 159 atoms): 448 to 2,368 s each on 16 vCPUs (AMD EPYC, Intel Xeon).", "r²SCAN+rVV10 force constants by finite differences in our DFT code (2 atoms): 65 s on 8 vCPUs (Intel Xeon)."]}